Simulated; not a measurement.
{"series": "Capture at the levels of Re_Ga in crystalline InGaZnO₄, with Ga and Zn ordered in rows", "what_changes": "the charge", "about": "These values are gathered from the members' own records, and the series may have further members that aren't given here. A pair of members is compared in the methods that have both. The methods disagree on it if two put it in opposite orders, each by more than any stated margin, and it's otherwise too close to tell if one is within that margin. Signs are counted likewise. A percentage is null where the mean size is within the margin. Agreement between methods doesn't show that they're right.", "quantities": [{"quantity": "the level above the valence band, in eV", "methods_and_checks": ["DFT, in supercells of 120 to 224 sites, with the screened hybrid HSE06, r²SCAN with 1/ε∞ of exact exchange (DD-r²SCAN), the middle-range hybrid HISS and plain r²SCAN. Each has its own band edges and its own curves, along the line between the two charges' minima. A small v is a vacancy. HSE06's levels passed their lab check, missing 55 measured ones, mostly in Si, Ge and GaN, by 0.13 eV on average (10% of the gap), while HISS's and r²SCAN's failed it. HSE06's differences within a host missed by 0.14 eV, nearly their own mean size, its only three in oxides were about 0.4 eV too shallow, and no gate oxide or silicon nitride was checked."], "members": [{"member": "(+4/+3)", "note": "It's outside the gap in r²SCAN.", "HSE06": 0.55, "r²SCAN": -0.17}, {"member": "(+3/+2)", "HSE06": 1.17, "DD-r²SCAN": 1.53, "HISS": 1.45, "r²SCAN": 0.45}, {"member": "(+2/+1)", "note": "It's outside the gap in r²SCAN.", "HSE06": 2.8, "DD-r²SCAN": 3.25, "HISS": 3.22, "r²SCAN": 1.95}], "agreement": {"margin": 0.03, "all methods": {"on_each_pair's_order": {"disagree": 0}}, "r²SCAN against HSE06": {"on_each_pair's_order": {"disagree": 0}, "mean_difference": -0.763, "mean_absolute_difference_as_percent_of_the_mean_size": 50.7, "mean_absolute_difference_in_changes_between_members_as_percent_of_their_mean_size": 5.8}, "DD-r²SCAN against HSE06": {"on_each_member's_sign": {"disagree": 0}, "on_each_pair's_order": {"disagree": 0}, "mean_difference": 0.405, "mean_absolute_difference_as_percent_of_the_mean_size": 20.4, "mean_absolute_difference_in_changes_between_members_as_percent_of_their_mean_size": 5.5}, "HISS against HSE06": {"on_each_member's_sign": {"disagree": 0}, "on_each_pair's_order": {"disagree": 0}, "mean_difference": 0.35, "mean_absolute_difference_as_percent_of_the_mean_size": 17.6, "mean_absolute_difference_in_changes_between_members_as_percent_of_their_mean_size": 8.6}}}, {"quantity": "the mean of the two charges' relaxation energies, in eV", "methods_and_checks": ["DFT, in supercells of 120 to 224 sites, with the screened hybrid HSE06, r²SCAN with 1/ε∞ of exact exchange (DD-r²SCAN), the middle-range hybrid HISS and plain r²SCAN. Each has its own band edges and its own curves, along the line between the two charges' minima. A small v is a vacancy. These missed their lab check: 20 in HSE06, mostly in GaN, were too large by 0.17 eV on average (53% of their mean), as an offset and not a factor, though changes within a host were good to 28%."], "members": [{"member": "(+4/+3)", "HSE06": 0.97, "r²SCAN": 0.81}, {"member": "(+3/+2)", "DD-r²SCAN": 1.06, "HISS": 1.12, "r²SCAN": 0.86}, {"member": "(+2/+1)", "note": "HSE06's, DD-r²SCAN's, HISS's and r²SCAN's rest on an extended curve.", "HSE06": 1.41, "DD-r²SCAN": 1.46, "HISS": 1.54, "r²SCAN": 1.23}]}, {"quantity": "the classical barrier to capturing an electron, in eV, where the level is in the gap and the curves give one under 2.5", "methods_and_checks": ["DFT, in supercells of 120 to 224 sites, with the screened hybrid HSE06, r²SCAN with 1/ε∞ of exact exchange (DD-r²SCAN), the middle-range hybrid HISS and plain r²SCAN. Each has its own band edges and its own curves, along the line between the two charges' minima. A small v is a vacancy. These missed their lab check: half of 16 in HSE06 were 0.12 to 2.3 eV where the measured activation energy is under 0.09, so a high one doesn't show that the real capture is slow."], "members": [{"member": "(+4/+3)", "note": "HSE06's rests on an extended curve."}, {"member": "(+3/+2)", "note": "DD-r²SCAN's and r²SCAN's rest on an extended curve.", "r²SCAN": 0.05}, {"member": "(+2/+1)", "note": "HSE06's, DD-r²SCAN's and HISS's rest on an extended curve.", "DD-r²SCAN": 0.07, "HISS": 0.09}]}, {"quantity": "the classical barrier to capturing a hole, in eV, where the level is in the gap and the curves give one under 2.5", "methods_and_checks": ["DFT, in supercells of 120 to 224 sites, with the screened hybrid HSE06, r²SCAN with 1/ε∞ of exact exchange (DD-r²SCAN), the middle-range hybrid HISS and plain r²SCAN. Each has its own band edges and its own curves, along the line between the two charges' minima. A small v is a vacancy. These missed their lab check: half of 16 in HSE06 were 0.12 to 2.3 eV where the measured activation energy is under 0.09, so a high one doesn't show that the real capture is slow."], "members": [{"member": "(+4/+3)", "HSE06": 0.04}, {"member": "(+3/+2)", "note": "HSE06's, DD-r²SCAN's and HISS's rest on an extended curve.", "HSE06": 0.01, "DD-r²SCAN": 0.07, "HISS": 0.03, "r²SCAN": 0.05}, {"member": "(+2/+1)", "note": "HSE06's, DD-r²SCAN's and HISS's rest on an extended curve."}]}]}